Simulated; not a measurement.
{"formula": "Ac2H4Se", "space_group": "R-3m", "property": "effective masses", "method": {"name": "r²SCAN without spin–orbit coupling or phonons, as the bare bands' conductivity masses, averaged over each edge's carriers at 300 K", "program": "The DFT code and BoltzTraP2 26.3.1", "known_error": "In our tests against HSE06 with spin–orbit coupling, r²SCAN's mean masses were 8% off for the electrons of 12 semiconductors and 13% off for the holes of nine, which were mostly too light."}, "notes": ["A carrier's mass is the harmonic mean over directions.", "The distance to the next band is the least at one k-point, among the states within 0.1 eV of the edge.", "Coordinates of k are in the reciprocal axes of the conventional cell.", "The remaining notes are on the crystal's structure and ground state.", "The gap in r²SCAN is typically 20 to 30% too narrow, by our tests."], "caution": "Some of these results are doubtful; see the notes after them.", "values": {"electron_mass_mₑ": 1.1, "electron_masses_by_direction_mₑ": {"in the ab plane": 1.1, "along c": 1.1}, "electron_density_of_states_mass_mₑ": 5.3, "effective_density_of_conduction_states_at_300_K_per_cm3": 3e+20, "conduction_bottom_at": "near k = (0.29, 0.36, 1)", "distance_to_the_next_conduction_band_eV": 0.27, "hole_mass_mₑ": 0.71, "hole_masses_by_direction_mₑ": {"in the ab plane": 0.49, "along c": 7.2}, "hole_density_of_states_mass_mₑ": 0.97, "effective_density_of_valence_states_at_300_K_per_cm3": 2.4e+19, "valence_top_at": "Γ", "distance_to_the_next_valence_band_eV": 0.54}, "structure": {"cell": {"a": 4.235, "c": 23.565}, "sites": [["Ac", "6c", 0, 0, 0.2435], ["H", "6c", 0, 0, 0.1362], ["H", "6c", 0, 0, 0.4326], ["Se", "3a", 0, 0, 0]], "relaxed_in": "r²SCAN", "starting_structure": "a calculated one from the Alexandria database"}, "ground_state": {"method": "r²SCAN", "program": "dft", "energy_above_hull_meV_per_atom": 0, "magnetic_order": "none"}, "notes_on_the_results": {"notes": ["HSE06 puts the conduction bottom at Γ, so the electrons' masses may differ from these."]}, "run_times": {"this_property": ["r²SCAN single point with band energies, 4 runs (7 atoms, 81 k-points): from 4 s (bands at 1 k-point) to 21 s (bands at 256 k-points) on 4 vCPUs, summing to 43 s.", "r²SCAN single point with band energies, 3 runs (7 atoms, 81 k-points): from 7 s (bands at 283 k-points) to 8 s (bands at 320 k-points) on 16 vCPUs, summing to 22 s.", "BoltzTraP2, band interpolation and Boltzmann transport (7 atoms, 4 bands, 593 irreducible k-points): 36 s on 4 vCPUs (Intel Xeon).", "Together these used 11 vCPU-minutes."]}}